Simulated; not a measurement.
{"material": "BiAl₀.₇₅Sc₀.₂₅O₃/CaTiO₃ on BiAl₀.₇₅Sc₀.₂₅O₃(001)", "family": "junctions of perovskite oxides", "design": {"substrate": "BiAl0.75Sc0.25O3", "face": "001", "first": "BiAl0.75Sc0.25O3", "second": "CaTiO3"}, "junction": "BiAl₀.₇₅Sc₀.₂₅O₃/CaTiO₃ on BiAl₀.₇₅Sc₀.₂₅O₃(001)", "structure": "perovskite", "substrate": "BiAl₀.₇₅Sc₀.₂₅O₃", "face": "(001)", "method": {"program": "dft", "version": "0.2.0 for most permittivities and relaxations of superlattices", "settings": "PAW at 520 eV. Each layer is relaxed in r²SCAN as a strained bulk crystal. Its band edges are those of a dielectric-dependent hybrid, which is PBE0 with its share of exact exchange set once to the inverse of the layer's electronic permittivity in r²SCAN. r²SCAN adds the shifts from a finer k-mesh and from spin–orbit coupling. The potentials at the atoms of an r²SCAN superlattice line up the two layers, whose middles are held while the interfaces relax, and the barriers are the mean of its two interfaces'."}, "check_against_measurements": {"summary": "The barrier for holes was compared with five measured junctions (Schafranek et al., 2011; Treske et al., 2015; Baniecki et al., 2017; Kim et al., 2019; Hoffmann et al., 2026), which are too few for a verdict. Two of the five are photoemission values that their authors think 0.3 and 0.4 eV too small, and two more junctions were left out since laboratories disagree. Its mean error was 0.58 eV in a value, more than the measured values' mean size of 0.34 eV, and 0.43 eV in a change between two junctions, which beats predicting no change (0.73 eV) only through one of the five. Two barriers calculated as 1.1 eV were measured as 0.16 and 0.30 eV, and one calculated as −0.54 eV as 0.15 eV. HSE06, which hadn't been chosen beforehand, did better on the same five, with 0.37 eV in a value and 0.16 eV in a change. The barrier for electrons did worse than predicting no change, with a mean error of 1.2 eV on six junctions, whose values were derived from valence offsets and gaps, or from tunnelling fits that their authors call underestimates (Kim et al., 2017 and 2019; Cho et al., 2021). Alloys and the gaps are unchecked.", "properties": {"barrier for holes": {"bar": "missed, with too few cases, an error in a change of 0.43 eV, against a bar of 0.35 and 0.73 for predicting no change, and an error in a value of 0.58 eV, against a bar of 0.17", "least_change_taken_as_resolved": "0.75 eV"}}, "failed": {"barrier for electrons": "an error in a change of 0.83 eV, against a bar of 0.13 and 0.27 for predicting no change"}}, "warnings": "An alloy is one small ordered cell, the interfaces are undoped, and the atoms don't vibrate. Whether a layer could be grown, or would relax its strain, separate or take another structure, is untested. Each bulk layer keeps a centre of inversion, so a ferroelectric is calculated unpolarised. The superlattice's free planes can polarise. In five junctions with a titanate, barring their moves in the plane changed the r²SCAN line-up by up to 0.05 eV. Relaxed in the DFT code's r²SCAN, eleven alloys' lattice constants lay from 0.1% below to 0.8% above the interpolated ones, so an alloy's strains can be out by that much. Two B cations in equal amounts are in rock-salt order, whose gap may be far from a random alloy's. The layers share an AO plane at one interface and a BO₂ plane at the other, and the barriers are the mean of the two. Those planes leave no charge even where the cations' valences differ, so any electron gas is left out.", "definitions": "The barrier for electrons is the second layer's conduction edge less the first's, and that for holes is the first's valence edge less the second's. Of the four methods, the last is the result, and the only one that the check against measurements speaks of. The substrate only sets the lattice in the plane. Strain is positive under tension, against a lattice that in an alloy is interpolated linearly between calculated ones.", "barriers_from_the_first_layer_into_the_second_eV": {"r²SCAN": {"electrons": -1.064, "holes": 0.886}, "HSE06": {"electrons": -0.704, "holes": 1.012}, "dielectric-dependent hybrid": {"electrons": -0.742, "holes": 1.013}, "that hybrid with spin–orbit coupling": {"electrons": -0.152, "holes": 0.969}}, "calculated_alignment": "staggered (type II)", "layers": [{"material": "BiAl₀.₇₅Sc₀.₂₅O₃", "is_an_ordered_model_of_an_alloy": true, "strains_along_the_cell_vectors_in_the_plane_percent": [0.0, 0.0], "principal_strains_in_the_plane_percent": [0.0, 0.0], "strain_along_the_growth_percent": 0.2, "mean_bonds_A": {"Al–O": 1.935, "Sc–O": 2.077}, "mean_B_O_B_angles_degrees": {"in the plane": 154.7, "across the plane": 155.2}, "electronic_permittivity_r2scan": 6.11, "share_of_exact_exchange": 0.164, "orbitals_of_the_edges_r2scan": {"valence": {"O 2s": 0.008, "O 2p": 0.837, "Bi 6s": 0.137, "Bi 6p": 0.007}, "conduction": {"O 2s": 0.129, "O 2p": 0.162, "Sc 3d": 0.034, "Bi 6p": 0.666}}, "gap_eV": {"r²SCAN": 2.937, "HSE06": 3.546, "dielectric-dependent hybrid": 3.639, "that hybrid with spin–orbit coupling": 3.084}, "structure_before_relaxing_A": {"symbols": ["O", "O", "O", "O", "O", "O", "O", "O", "O", "O", "O", "O", "Al", "Al", "Al", "Sc", "Bi", "Bi", "Bi", "Bi"], "cell": [[5.437, 0.0, 0.0], [0.0, 5.437, 0.0], [0.0, 0.0, 7.688]], "positions": [[1.223325, 1.495175, -0.192227], [3.941825, 1.223325, 0.192227], [1.495175, 4.213675, -0.192227], [4.213675, 3.941825, 0.192227], [0.271812, 0.0, 1.922], [2.446688, 2.7185, 1.922], [1.223325, 1.495175, 4.036227], [3.941825, 1.223325, 3.651773], [1.495175, 4.213675, 4.036227], [4.213675, 3.941825, 3.651773], [-0.271812, 0.0, 5.766], [2.990312, 2.7185, 5.766], [0.0, 0.0, 0.0], [2.7185, 2.7185, 0.0], [0.0, 0.0, 3.844], [2.7185, 2.7185, 3.844], [2.7185, 0.0, 1.922], [0.0, 2.7185, 1.922], [2.7185, 0.0, 5.766], [0.0, 2.7185, 5.766]]}, "structure_after_relaxing_A": {"symbols": ["O", "O", "O", "O", "O", "O", "O", "O", "O", "O", "O", "O", "Al", "Al", "Al", "Sc", "Bi", "Bi", "Bi", "Bi"], "cell": [[5.437, 0.0, 0.0], [-0.0, 5.437, 0.0], [0.010353, 0.004269, 7.703008]], "positions": [[1.199968, 1.512266, 7.392929], [3.894954, 1.173644, 0.301328], [1.552399, 4.267625, 7.401681], [4.247384, 3.929003, 0.310079], [0.417557, 0.113784, 1.888332], [2.312022, 2.784809, 1.815515], [1.017612, 1.565013, 4.106385], [3.914105, 1.05407, 3.515189], [1.533248, 4.387199, 4.187819], [4.42974, 3.876255, 3.596623], [5.029795, -0.109515, 5.814676], [3.13533, 2.65646, 5.887493], [-0.0, -0.0, -0.0], [2.7185, 2.7185, -0.0], [0.005176, 0.002134, 3.851504], [2.723676, 2.720634, 3.851504], [2.791684, -0.168188, 1.849913], [0.002257, 2.466218, 1.923611], [2.655669, 0.172457, 5.853096], [0.008096, 2.975051, 5.779398]]}}, {"material": "CaTiO₃", "is_an_ordered_model_of_an_alloy": false, "strains_along_the_cell_vectors_in_the_plane_percent": [0.67, 0.67], "principal_strains_in_the_plane_percent": [0.67, 0.67], "strain_along_the_growth_percent": -0.54, "mean_bonds_A": {"Ti–O": 1.961}, "mean_B_O_B_angles_degrees": {"in the plane": 155.2, "across the plane": 154.3}, "electronic_permittivity_r2scan": 5.65, "share_of_exact_exchange": 0.177, "orbitals_of_the_edges_r2scan": {"valence": {"O 2p": 0.993}, "conduction": {"O 2p": 0.026, "Ti 3d": 0.974}}, "gap_eV": {"r²SCAN": 2.76, "HSE06": 3.854, "dielectric-dependent hybrid": 3.91, "that hybrid with spin–orbit coupling": 3.901}, "structure_before_relaxing_A": {"symbols": ["O", "O", "O", "O", "O", "O", "O", "O", "O", "O", "O", "O", "Ti", "Ti", "Ti", "Ti", "Ca", "Ca", "Ca", "Ca"], "cell": [[5.437, 0.0, 0.0], [0.0, 5.437, 0.0], [0.0, 0.0, 7.607616]], "positions": [[1.223325, 1.495175, -0.190195], [3.941825, 1.223325, 0.190195], [1.495175, 4.213675, -0.190195], [4.213675, 3.941825, 0.190195], [0.271844, 0.0, 1.901904], [2.446656, 2.7185, 1.901904], [1.223325, 1.495175, 3.994002], [3.941825, 1.223325, 3.613613], [1.495175, 4.213675, 3.994002], [4.213675, 3.941825, 3.613613], [-0.271844, 0.0, 5.705712], [2.990344, 2.7185, 5.705712], [0.0, 0.0, 0.0], [2.7185, 2.7185, 0.0], [0.0, 0.0, 3.803808], [2.7185, 2.7185, 3.803808], [2.7185, 0.0, 1.901904], [0.0, 2.7185, 1.901904], [2.7185, 0.0, 5.705712], [0.0, 2.7185, 5.705712]]}, "structure_after_relaxing_A": {"symbols": ["O", "O", "O", "O", "O", "O", "O", "O", "O", "O", "O", "O", "Ti", "Ti", "Ti", "Ti", "Ca", "Ca", "Ca", "Ca"], "cell": [[5.437, 0.0, 0.0], [0.0, 5.437, 0.0], [0.0, 0.0, 7.596709]], "positions": [[1.154377, 1.564852, 7.289602], [3.872877, 1.153648, 0.307107], [1.564123, 4.283352, 7.289602], [4.282623, 3.872148, 0.307107], [0.421355, 0.099519, 1.899177], [2.297145, 2.818019, 1.899177], [1.154377, 1.564852, 4.105461], [3.872877, 1.153648, 3.491248], [1.564123, 4.283352, 4.105461], [4.282623, 3.872148, 3.491248], [5.015645, -0.099519, 5.697532], [3.139855, 2.618981, 5.697532], [0.0, 0.0, 0.0], [2.7185, 2.7185, 0.0], [0.0, 0.0, 3.798354], [2.7185, 2.7185, 3.798354], [2.757419, -0.208024, 1.899177], [-0.038919, 2.510476, 1.899177], [2.679581, 0.208024, 5.697532], [0.038919, 2.926524, 5.697532]]}}], "superlattice": {"thicknesses_A": {"BiAl₀.₇₅Sc₀.₂₅O₃": 21.2, "CaTiO₃": 24.7}, "atoms_held": [1, 3, 6, 8, 11, 14, 17, 20, 23, 26, 29, 31, 34, 36, 39, 42, 45, 48, 51, 53, 56, 59, 63, 66, 70, 73, 76, 79, 82, 85, 89, 92, 95, 98, 102, 105, 108, 111, 115, 118], "structure_before_relaxing_A": {"symbols": ["O", "O", "O", "O", "O", "O", "O", "O", "O", "O", "O", "O", "O", "O", "O", "O", "O", "O", "O", "O", "O", "O", "O", "O", "O", "O", "O", "O", "O", "O", "O", "O", "O", "Al", "Al", "Al", "Al", "Al", "Al", "Al", "Al", "Sc", "Sc", "Sc", "Bi", "Bi", "Bi", "Bi", "Bi", "Bi", "Bi", "Bi", "Bi", "Bi", "Bi", "O", "O", "O", "O", "O", "O", "O", "O", "O", "O", "O", "O", "O", "O", "O", "O", "O", "O", "O", "O", "O", "O", "O", "O", "O", "O", "O", "O", "O", "O", "O", "O", "O", "O", "O", "O", "O", "O", "O", "Ti", "Ti", "Ti", "Ti", "Ti", "Ti", "Ti", "Ti", "Ti", "Ti", "Ti", "Ti", "Ti", "Ca", "Ca", "Ca", "Ca", "Ca", "Ca", "Ca", "Ca", "Ca", "Ca", "Ca", "Ca", "Ca"], "cell": [[5.437, 0.0, 0.0], [-0.0, 5.437, 0.0], [0.028471, 0.01174, 45.872576]], "positions": [[1.218086, 1.519737, 45.562497], [1.199968, 1.512266, 7.392929], [1.210321, 1.516535, 15.095937], [3.905307, 1.177913, 8.004336], [3.91566, 1.182182, 15.707344], [1.570517, 4.275096, 45.571249], [1.552399, 4.267625, 7.401681], [1.562752, 4.271894, 15.104689], [4.257737, 3.933272, 8.013087], [4.26809, 3.937541, 15.716095], [0.417557, 0.113784, 1.888332], [0.42791, 0.118053, 9.59134], [0.438263, 0.122322, 17.294348], [2.312022, 2.784809, 1.815515], [2.322375, 2.789078, 9.518523], [2.332728, 2.793347, 17.221531], [1.017612, 1.565013, 4.106385], [1.027965, 1.569282, 11.809393], [1.038318, 1.573551, 19.512401], [3.914105, 1.05407, 3.515189], [3.924458, 1.058339, 11.218197], [3.934811, 1.062608, 18.921205], [1.533248, 4.387199, 4.187819], [1.543601, 4.391468, 11.890827], [1.553954, 4.395737, 19.593835], [4.42974, 3.876255, 3.596623], [4.440093, 3.880524, 11.299631], [4.450446, 3.884793, 19.002639], [5.029795, 5.327485, 5.814676], [5.040148, 5.331754, 13.517684], [3.13533, 2.65646, 5.887493], [3.145683, 2.660729, 13.590501], [3.156036, 2.664998, 21.293509], [0.0, 0.0, -0.0], [0.010353, 0.004269, 7.703008], [0.020706, 0.008538, 15.406016], [2.728853, 2.722769, 7.703008], [2.739206, 2.727038, 15.406016], [0.005176, 0.002134, 3.851504], [0.015529, 0.006403, 11.554512], [0.025882, 0.010672, 19.25752], [2.723676, 2.720634, 3.851504], [2.734029, 2.724903, 11.554512], [2.744382, 2.729172, 19.25752], [2.791684, 5.268812, 1.849913], [2.802037, 5.273081, 9.552921], [2.81239, 5.27735, 17.255929], [0.002257, 2.466218, 1.923611], [0.01261, 2.470487, 9.626619], [0.022963, 2.474756, 17.329627], [2.655669, 0.172457, 5.853096], [2.666022, 0.176726, 13.556104], [0.008096, 2.975051, 5.779398], [0.018449, 2.97932, 13.482406], [0.028802, 2.983589, 21.185414], [1.182848, 1.576592, 22.775342], [1.182848, 1.576592, 30.372051], [1.182848, 1.576592, 37.96876], [3.901348, 1.165388, 23.389556], [3.901348, 1.165388, 30.986265], [3.901348, 1.165388, 38.582974], [3.872877, 1.153648, 0.307107], [1.592594, 4.295092, 22.775342], [1.592594, 4.295092, 30.372051], [1.592594, 4.295092, 37.96876], [4.311094, 3.883888, 23.389556], [4.311094, 3.883888, 30.986265], [4.311094, 3.883888, 38.582974], [4.282623, 3.872148, 0.307107], [0.449826, 0.111259, 24.981626], [0.449826, 0.111259, 32.578335], [0.449826, 0.111259, 40.175044], [2.325616, 2.829759, 24.981626], [2.325616, 2.829759, 32.578335], [2.325616, 2.829759, 40.175044], [1.182848, 1.576592, 27.18791], [1.182848, 1.576592, 34.784619], [1.182848, 1.576592, 42.381328], [3.901348, 1.165388, 26.573697], [3.901348, 1.165388, 34.170406], [3.901348, 1.165388, 41.767115], [1.592594, 4.295092, 27.18791], [1.592594, 4.295092, 34.784619], [1.592594, 4.295092, 42.381328], [4.311094, 3.883888, 26.573697], [4.311094, 3.883888, 34.170406], [4.311094, 3.883888, 41.767115], [5.044116, 5.349221, 21.183272], [5.044116, 5.349221, 28.779981], [5.044116, 5.349221, 36.37669], [5.044116, 5.349221, 43.973399], [3.168326, 2.630721, 28.779981], [3.168326, 2.630721, 36.37669], [3.168326, 2.630721, 43.973399], [0.028471, 0.01174, 23.082449], [0.028471, 0.01174, 30.679158], [0.028471, 0.01174, 38.275867], [2.746971, 2.73024, 23.082449], [2.746971, 2.73024, 30.679158], [2.746971, 2.73024, 38.275867], [2.7185, 2.7185, 0.0], [0.028471, 0.01174, 26.880803], [0.028471, 0.01174, 34.477512], [0.028471, 0.01174, 42.074221], [2.746971, 2.73024, 26.880803], [2.746971, 2.73024, 34.477512], [2.746971, 2.73024, 42.074221], [2.78589, 5.240716, 24.981626], [2.78589, 5.240716, 32.578335], [2.78589, 5.240716, 40.175044], [5.426552, 2.522216, 24.981626], [5.426552, 2.522216, 32.578335], [5.426552, 2.522216, 40.175044], [2.708052, 0.219764, 21.183272], [2.708052, 0.219764, 28.779981], [2.708052, 0.219764, 36.37669], [2.708052, 0.219764, 43.973399], [0.06739, 2.938264, 28.779981], [0.06739, 2.938264, 36.37669], [0.06739, 2.938264, 43.973399]]}, "structure_after_relaxing_A": {"symbols": ["O", "O", "O", "O", "O", "O", "O", "O", "O", "O", "O", "O", "O", "O", "O", "O", "O", "O", "O", "O", "O", "O", "O", "O", "O", "O", "O", "O", "O", "O", "O", "O", "O", "Al", "Al", "Al", "Al", "Al", "Al", "Al", "Al", "Sc", "Sc", "Sc", "Bi", "Bi", "Bi", "Bi", "Bi", "Bi", "Bi", "Bi", "Bi", "Bi", "Bi", "O", "O", "O", "O", "O", "O", "O", "O", "O", "O", "O", "O", "O", "O", "O", "O", "O", "O", "O", "O", "O", "O", "O", "O", "O", "O", "O", "O", "O", "O", "O", "O", "O", "O", "O", "O", "O", "O", "O", "Ti", "Ti", "Ti", "Ti", "Ti", "Ti", "Ti", "Ti", "Ti", "Ti", "Ti", "Ti", "Ti", "Ca", "Ca", "Ca", "Ca", "Ca", "Ca", "Ca", "Ca", "Ca", "Ca", "Ca", "Ca", "Ca"], "cell": [[5.437, 0.0, 0.0], [0.0, 5.437, 0.0], [0.028471, 0.01174, 45.872576]], "positions": [[1.19824, 1.544921, 45.546279], [1.199968, 1.512266, 7.392929], [1.207071, 1.512947, 15.091749], [3.905307, 1.177913, 8.004336], [3.915875, 1.178638, 15.699532], [1.573834, 4.294351, 45.542679], [1.552399, 4.267625, 7.401681], [1.5544, 4.263375, 15.093022], [4.257737, 3.933272, 8.013087], [4.268749, 3.936121, 15.704902], [0.451824, 0.116016, 1.872778], [0.42791, 0.118053, 9.59134], [0.436929, 0.127178, 17.283552], [2.308327, 2.77442, 1.842831], [2.322375, 2.789078, 9.518523], [2.336246, 2.7649, 17.203806], [1.035167, 1.547824, 4.130293], [1.027965, 1.569282, 11.809393], [1.037806, 1.578928, 19.491525], [3.936802, 1.070452, 3.482972], [3.924458, 1.058339, 11.218197], [3.92449, 1.053304, 18.893654], [1.529265, 4.379523, 4.200973], [1.543601, 4.391468, 11.890827], [1.542222, 4.385532, 19.596164], [4.426585, 3.883342, 3.587467], [4.440093, 3.880524, 11.299631], [4.467217, 3.871826, 19.009605], [5.027864, 5.326774, 5.813777], [5.040148, 5.331754, 13.517684], [3.137397, 2.657191, 5.891746], [3.145683, 2.660729, 13.590501], [3.199087, 2.587652, 21.238325], [0.019787, -0.014127, -0.047486], [0.010353, 0.004269, 7.703008], [0.020808, 0.0007, 15.396867], [2.728853, 2.722769, 7.703008], [2.740627, 2.737194, 15.398724], [0.013231, -0.000505, 3.8515], [0.015529, 0.006403, 11.554512], [0.034719, 0.02009, 19.239302], [2.719769, 2.726597, 3.866114], [2.734029, 2.724903, 11.554512], [2.737009, 2.749487, 19.230974], [2.80169, 5.287656, 1.839133], [2.802037, 5.273081, 9.552921], [2.815044, 5.318761, 17.259896], [-0.035164, 2.448879, 1.904739], [0.01261, 2.470487, 9.626619], [0.031883, 2.470648, 17.29827], [2.642773, 0.172869, 5.858717], [2.666022, 0.176726, 13.556104], [0.008038, 2.97428, 5.778306], [0.018449, 2.97932, 13.482406], [0.045436, 3.020091, 21.04626], [1.219544, 1.554407, 22.806038], [1.182848, 1.576592, 30.372051], [1.20094, 1.584959, 37.966615], [3.934195, 1.168087, 23.447731], [3.901348, 1.165388, 30.986265], [3.912323, 1.160817, 38.584885], [3.926508, 1.147565, 0.303823], [1.623592, 4.291954, 22.785056], [1.592594, 4.295092, 30.372051], [1.618558, 4.299433, 37.970589], [4.316344, 3.896112, 23.428113], [4.311094, 3.883888, 30.986265], [4.334428, 3.877151, 38.580992], [4.281342, 3.916199, 0.283471], [0.465272, 0.109312, 24.996874], [0.449826, 0.111259, 32.578335], [0.451947, 0.115467, 40.172914], [2.329701, 2.831263, 25.004605], [2.325616, 2.829759, 32.578335], [2.33304, 2.827875, 40.171342], [1.2061, 1.582823, 27.203718], [1.182848, 1.576592, 34.784619], [1.194628, 1.587554, 42.372174], [3.925644, 1.167598, 26.582343], [3.901348, 1.165388, 34.170406], [3.904728, 1.14636, 41.76667], [1.620981, 4.299888, 27.202172], [1.592594, 4.295092, 34.784619], [1.62479, 4.293762, 42.370653], [4.334763, 3.885173, 26.589997], [4.311094, 3.883888, 34.170406], [4.337627, 3.869429, 41.778051], [5.031847, 5.360134, 21.177254], [5.049504, 5.350715, 28.785386], [5.044116, 5.349221, 36.37669], [5.073185, 5.355787, 43.983341], [3.180049, 2.627205, 28.789257], [3.168326, 2.630721, 36.37669], [3.181161, 2.613319, 43.958428], [-0.039664, 0.045352, 23.096123], [0.028471, 0.01174, 30.679158], [-0.02484, -0.009462, 38.307997], [2.712172, 2.768018, 23.11607], [2.746971, 2.73024, 30.679158], [2.693071, 2.734257, 38.245722], [2.652888, 2.749921, -0.108161], [-0.022344, 0.004601, 26.871865], [0.028471, 0.01174, 34.477512], [-0.045548, -0.001466, 42.108536], [2.696104, 2.747185, 26.915289], [2.746971, 2.73024, 34.477512], [2.674277, 2.743032, 42.044337], [2.761301, 5.261712, 25.013465], [2.78589, 5.240716, 32.578335], [2.752214, 5.24982, 40.166266], [5.412947, 2.522733, 25.007588], [5.426552, 2.522216, 32.578335], [5.398759, 2.497272, 40.174694], [2.678225, 0.238765, 21.17558], [2.702177, 0.227368, 28.796347], [2.708052, 0.219764, 36.37669], [2.70565, 0.222755, 43.94246], [0.057627, 2.938506, 28.790181], [0.06739, 2.938264, 36.37669], [0.037736, 2.932253, 43.95734]]}}, "run_times": ["r²SCAN relaxation of a strained layer in the DFT code, 4 runs (20 atoms): 41 to 79 s each on 16 vCPUs (Intel Xeon).", "r²SCAN bands and permittivity of a strained layer in the DFT code, 2 runs (20 atoms): 89 to 192 s each on 16 vCPUs (Intel Xeon).", "r²SCAN, HSE06, dielectric-dependent hybrid and spin–orbit levels of a strained layer in the DFT code, 2 runs (20 atoms): 188 to 264 s each on 16 vCPUs (Intel Xeon).", "r²SCAN relaxation of the superlattice (120 atoms): 536 s on 16 vCPUs (Intel Xeon)."]}